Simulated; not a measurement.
{"material": "amorphous Ge₁₃Sb₉Te₇₁Se₇", "nominal_atomic_percent": {"Ge": 13.0, "Sb": 9.0, "Se": 7.0, "Te": 71.0}, "how_its_cells_were_made": "A learned potential (a NEP) cooled 6 melts of about 100 atoms (starting temperature 1200 K) at 0.7 K/ps, under 0.3 GPa, and another, PET-MAD, annealed them. VASP, in r²SCAN+rVV10 without spin, then relaxed each glass's atoms and volume at 0 K. The melts were cooled under a load, which was chosen to bring six trial glasses near their measured densities. So fast a quench leaves more disorder than a real glass has, and the composition may really crystallise or unmix.", "cells": 6, "density": {"method": "The volume that VASP's r²SCAN+rVV10 gave after the learned potential's quench.", "known_error": "It was about 4% under the measured density in 32 chalcogenide glasses and films.", "g_per_cm3": 5.48}, "thermal_conductivity": {"method": "Calculated by the harmonic theory of Allen and Feldman, in r²SCAN+rVV10 without spin, by our plane-wave PAW DFT code. That relaxed each cell's atoms again at its volume, to 0.003 eV/Å, and found its force constants by perturbation theory, at 300 eV and Γ. They were interpolated to 4×4×4 wavevectors, with the long-ranged forces of the Born charges. Those forces are left out in cells 2, 3 and 6, where the filled and empty levels at that k-point, which may be a defect's, lie within 0.5 eV, and the levels there are smeared by 0.05 eV. A mode's diffusivity sums its couplings to the others by the heat flux, and we gave that sum's delta function a Gaussian's standard deviation of 0.26 to 0.28 meV, which is four spacings of the lower half of the modes. The modes have Bose–Einstein statistics, and the structure is frozen at every temperature. Anharmonicity, the long free paths of sound waves, any electrons' heat and a film's interfaces are left out.", "known_error": "It usually reads low, and it failed its check on changes. For about 35 chalcogenide glasses and films at room temperature, it gave a median of about 0.75 of the measured value, and 0.6 to 1.15 for eight in ten. Most bulk selenides read about 0.7, as did Ge₂Sb₂Te₅, the best-measured film, while one laboratory's films and two Te-rich glasses mostly read high. It followed the changes among bulk Ge–Ga–Se glasses, but among like tellurides it did worse than assuming none. Other temperatures are unchecked, and many such glasses soften or crystallise below 600 K.", "numerical_tests": "In tests on about ten chalcogenide cells, another k-point moved the value at 300 K by up to 4%, and the recommended 500 eV by about 1% at most. Leaving out the Born charges' forces lowered it by 2 to 6%. VASP's force constants, with our own sum, gave 7% more in one cell. Twice the atoms moved GeSe₂'s by −1 ± 3%.", "cautions": ["Some of these results are doubtful; see the notes after them."], "at_300_k_w_per_m_k": 0.132, "its_standard_error_over_the_cells": 0.006, "by_cell_at_300_k_w_per_m_k": {"1": 0.132, "2": 0.136, "3": 0.123, "4": 0.151, "5": 0.11, "6": 0.138}, "thermal_diffusivity_at_300_k_mm2_per_s": 0.115, "by_temperature_w_per_m_k": {"100 K": 0.125, "150 K": 0.129, "200 K": 0.13, "250 K": 0.131, "300 K": 0.132, "400 K": 0.132, "500 K": 0.132, "600 K": 0.132}, "notes_on_the_results": {"cautions": ["In cells 1, 2, 4 and 6, some interpolated modes away from Γ are imaginary, and are left out.", "In cells 1 and 6, halving or doubling the Gaussian changes the value at 300 K by 11 to 14%.", "In cells 1 and 6, halving or doubling the Gaussian changes the value at 100 K by 11 to 15%."]}}, "minimum_thermal_conductivity": {"method": "Cahill and Pohl's formula, for comparison, with the speeds of sound from Voigt's averages of VASP's r²SCAN+rVV10 elastic constants. For those a learned potential proposed how the ions follow a strain.", "known_error": "It reads high. For about 35 chalcogenides, the value at 300 K was a median 1.3 times the measured one, and 1.1 to 2.1 for eight in ten. Such cells' Young's moduli average about 14% under the measured ones, so the speeds are probably a little low.", "longitudinal_and_transverse_speeds_km_per_s": [2.15, 1.16], "at_300_k_w_per_m_k": 0.23, "at_high_temperature_w_per_m_k": 0.23}, "thermodynamics": {"method": "Our harmonic sums over the same r²SCAN+rVV10 modes of our DFT code, at constant volume.", "known_error": "They weren't checked against measurements. They leave out anharmonicity, expansion, the glass transition and the configurational entropy.", "heat_capacity_j_per_g_k": {"100 K": 0.174, "150 K": 0.194, "200 K": 0.202, "250 K": 0.206, "300 K": 0.208, "400 K": 0.211, "500 K": 0.212, "600 K": 0.213}, "vibrational_entropy_at_300_k_j_per_k_and_mole_of_atoms": 49.2, "zero_point_energy_mev_per_atom": 18.8}, "vibrations": {"method": "Our sums over the same harmonic r²SCAN+rVV10 modes and Allen–Feldman diffusivities of our DFT code, with the cells pooled. A participation ratio is 1 where all atoms share a mode's energy equally.", "known_error": "They weren't checked against measurements. In four cells of various glasses, VASP's wavenumbers agreed within about 5 cm⁻¹ (root mean square). So small a cell describes the lowest band poorly, and overstates a localised mode's participation ratio.", "columns": ["per cent of the modes", "their mean diffusivity in mm²/s", "per cent of the conductivity at 300 K", "their mean participation ratio at Γ", "per cent of the infrared intensity at Γ, by the Born charges of cells 1, 4 and 5"], "by_wavenumber_per_cm": {"0 to 20": [4.1, 0.47, 17.3, 0.41, 2.2], "20 to 40": [12.9, 0.254, 29.3, 0.47, 5.7], "40 to 60": [16.2, 0.169, 24.3, 0.47, 7.7], "60 to 80": [15.8, 0.112, 15.5, 0.44, 11.2], "80 to 100": [10.2, 0.066, 5.9, 0.3, 12.6], "100 to 120": [5.2, 0.037, 1.6, 0.13, 10.3], "120 to 140": [7.4, 0.034, 2.2, 0.18, 13.4], "140 to 160": [8.9, 0.035, 2.7, 0.18, 10.8], "160 to 180": [6.4, 0.011, 0.6, 0.08, 4.3], "180 to 200": [2.5, 0.003, 0.1, 0.04, 3.7], "200 to 220": [3.8, 0.008, 0.2, 0.05, 5.9], "220 to 240": [3.9, 0.007, 0.2, 0.05, 4.9], "240 to 260": [1.3, 0.004, 0.0, 0.04, 4.5], "260 to 280": [1.2, 0.001, 0.0, 0.03, 2.1], "280 to 300": [0.3, 0.001, 0.0, 0.03, 0.7]}}, "dielectric_response": {"method": "Perturbation theory in r²SCAN+rVV10 by our DFT code, on one shifted k-point, with the ions' part from the harmonic modes at Γ. One soft mode can dominate that part in a cell, so these are medians over cells 1, 4 and 5.", "known_error": "These weren't checked against measurements, and defect levels in a quenched cell's gap can inflate them. In 99 chalcogenide cells the electronic constant was a median 6% above that of a method in VASP, and the static one 9%. In cells 1, 4 and 5, the program warned that the k-points may be too few for this response.", "electronic_dielectric_constant": 17.2, "static_dielectric_constant": 35.4, "mean_born_charges_e": {"Ge": 2.27, "Sb": 2.87, "Se": -2.1, "Te": -0.55}}, "run_times": ["r²SCAN+rVV10 relaxation, perturbation theory with a field and Allen–Feldman sums in our DFT code, 3 runs (97 to 102 atoms): 3,039 to 3,415 s each on 16 vCPUs (AMD EPYC).", "r²SCAN+rVV10 relaxation, perturbation theory and Allen–Feldman sums in our DFT code, 3 runs (98 to 102 atoms): 2,861 to 3,393 s each on 16 vCPUs (AMD EPYC)."]}